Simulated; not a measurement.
{"formula": "Cr3Mn3B4", "space_group": "Amm2", "property": "Bader charges", "method": {"name": "r²SCAN, with Bader's analysis of the density", "program": "our DFT code", "known_error": "In our tests on over 100 crystals, our DFT code's and VASP's mean charges of an element differed by 0.01 e in the median, and by about 0.3 e at most, in perchlorates, where our DFT code's match a calculation with all the electrons."}, "notes": ["Sites are numbered by element in the order of the structure's list, and are given only where an element's atoms differ by 0.05 e or more.", "A Bader charge is not an oxidation state: in a salt it's usually smaller, and in an alloy it also counts how the atoms share the space.", "Our own script averages the atoms' charges, and gives any maximum of the density on a bond between two like atoms of a non-metal or metalloid to those atoms.", "Electrons between the atoms, as in an electride, count as an atom's unless the density has a maximum there.", "The remaining notes are on the crystal's structure and ground state.", "r²SCAN puts the magnetic metals Cr, Fe and Co too low in energy beside many of their compounds, so one that has been made can seem unstable, most of all where that element is among its competing phases.", "r²SCAN can give a metal moments that are too large, or that the real one lacks, and can choose the wrong order."], "structure": {"cell": {"a": 2.943, "b": 7.822, "c": 7.795}, "sites": [["Cr", "2a", 0, 0, 0], ["Cr", "4d", 0, 0.1751, 0.3236], ["Mn", "2a", 0, 0, 0.6495], ["Mn", "4e", 0.5, 0.2483, 0.0726], ["B", "2b", 0.5, 0, 0.2102], ["B", "2b", 0.5, 0, 0.4391], ["B", "4e", 0.5, 0.1149, 0.8215]], "relaxed_in": "r²SCAN", "starting_structure": "a calculated one from the Alexandria database"}, "values": {"mean_charges_e": {"Cr": 0.78, "Mn": 0.46, "B": -0.93}, "charges_of_unlike_sites_e": {"Mn1": 0.61, "Mn2": 0.39, "B1": -0.97, "B2": -0.92, "B3": -0.92}, "mean_basin_volumes_Å3": {"Cr": 8.9, "Mn": 9.5, "B": 8.6}}, "ground_state": {"method": "r²SCAN", "program": "our DFT code", "energy_above_hull_meV_per_atom": 35, "magnetic_order": "ferromagnetic"}, "run_times": {"this_property": ["Our DFT code, r²SCAN single point with Bader charges (10 atoms, 1,000 k-points, spin-polarised): 68 s on 16 vCPUs (AMD EPYC)."]}}